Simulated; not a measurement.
{"formula": "Y2Ag2Al3", "space_group": "C2/m", "property": "plasma frequency and Fermi velocity", "method": {"name": "r²SCAN", "program": "The DFT code and BoltzTraP2 26.3.1", "known_error": "In our tests on 28 metals, its plasma frequencies missed the measured ones by 13% in the median and were mostly too high, most of all in the magnets Fe and FeSn, at 1.7 and 2.6 times the measured."}, "notes": ["BoltzTraP2 interpolated the bands from 1102 irreducible k-points. The sums over the Fermi surface are at 300 K, without spin–orbit coupling. The plasma frequency is Drude's, unscreened. All electrons are taken to have one mean free path λ, which isn't calculated. Correlations that make electrons heavier are left out."], "values": {"plasma_frequency_eV": 3.41, "rms_fermi_velocity_1e5_m_per_s": 4.89, "resistivity_times_mean_free_path_1e-16_ohm_m2": 22.0, "lowest_plasma_frequency_eV": 2.83, "highest_plasma_frequency_eV": 3.8, "resistivity_times_mean_free_path_along_best_axis_1e-16_ohm_m2": 17.4, "resistivity_times_mean_free_path_along_worst_axis_1e-16_ohm_m2": 30.1}, "structure": {"cell": {"a": 10.618, "b": 4.394, "c": 6.797, "beta": 115.23}, "sites": [["Y", "4i", 0.3507, 0, 0.2233], ["Ag", "4i", 0.3554, 0, 0.7593], ["Al", "2a", 0, 0, 0], ["Al", "4i", 0.1006, 0, 0.4311]], "relaxed_in": "r²SCAN", "starting_structure": "a calculated one from the Alexandria database"}, "ground_state": {"method": "r²SCAN", "program": "dft", "energy_above_hull_meV_per_atom": 52, "magnetic_order": "none"}, "notes_on_the_results": {"notes": ["The plasma frequency is 3.80 eV at 8° from a, 3.52 along b and 2.83 at 8° from the normal to the ab plane, with a root mean square of 3.41. On their own k-mesh, these sums have 0.38 states per eV and atom at the Fermi level.", "The resistivity times λ is 17.4 × 10⁻¹⁶ Ω m² at 12° from a, 22.1 along b and 30.1 at 12° from the normal to the ab plane, with a harmonic mean of 22.0."]}, "run_times": {"this_property": ["r²SCAN single point with band energies, 5 runs (7 atoms, 300 k-points): from 6 s (bands at 320 k-points) to 15 s (bands at 1,102 k-points) on 16 vCPUs (AMD EPYC), summing to 49 s.", "BoltzTraP2, band interpolation and Boltzmann transport, 3 runs (7 atoms, 6 bands): from 4 s (144 irreducible k-points) to 13 s (1,102 irreducible k-points) on 4 vCPUs (Intel Xeon), summing to 22 s.", "Together these used 15 vCPU-minutes."]}}